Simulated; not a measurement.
{"pair": "Cl–Sr", "atomic_numbers": [17, 38], "series": ["Short-range repulsion between Cl and another atom", "Short-range repulsion between Sr and another atom"], "about": "The energy of two neutral atoms as they're pushed together, over that of the separate atoms in the same method. It sets how an ion scatters and slows in plasma etching, sputtering and implantation. Each value is that of the lowest electronic state found with the nuclei at rest. A real collision can be too fast to stay in that state, and can eject electrons, and in a solid the neighbours change the last few eV.", "method": "All-electron calculations in PySCF, spin-unrestricted, with scalar relativity (spin-free X2C), Gaussian nuclei, density fitting and no spin–orbit coupling. The basis is Dyall's uncontracted all-electron triple-zeta one, to which we added even-tempered diffuse functions, and d and f functions in its gaps. It has no counterpoise correction. Of the functionals, r²SCAN is the main one, and only ωB97M-V has a term for dispersion.", "search": "At each distance r²SCAN searched the spins and the numbers of filled σ, π, δ and φ orbitals, in the like double-zeta basis, with real orbitals and the symmetry C2v. It moved one electron at a time, tried the neighbouring distances' configurations and orbitals, and tried opposite spins on the two atoms. The other methods ranked up to twelve of its configurations within 2 eV of its lowest, in that basis. Its own lowest few and each of theirs were then run in the triple-zeta basis, where each method gives its lowest. They all start from r²SCAN's orbitals, so they can miss a state that it puts higher or lacks, as where Hartree–Fock would part the two spins further, or slide into another of the same symmetry. No solution's stability was tested, so one may be a saddle point, and too high. For each free atom, up to eight within 2 eV were run in every method. A d-block atom was also run from every high-spin filling of its s and d orbitals, and of their hybrids. Under about 100 eV, Hartree–Fock then made a like search of its own for the pair, and gives the lower of its two results. MP2 and CCSD(T) weren't run on that search's states.", "correlated_methods": "CCSD(T) is unrestricted MP2 in the triple-zeta basis, plus the difference between CCSD(T) and MP2 in the double-zeta one, without its highest empty orbitals. For the pair it's the lowest over the configurations that are lowest in r²SCAN, ωB97M-V or MP2. A run with an amplitude over 0.6 has broken down, and isn't counted, for the pair or for an atom. CCSD(T) also needs the same Hartree–Fock determinant in both bases. So under 100 eV it isn't given where a jump in the difference between their MP2 correlation energies suggests otherwise, as at about 0.2% of points. MP2 and CCSD(T) correlate the outer 17 of the 55 electrons, and are given only at distances where a gap still lies between those and the rest. In MP2 tests of four heavy pairs that freeze shallow shells, that raised the repulsion by up to 4% at 20 to 110 eV, and by up to 16% at a few eV.", "formulas": "ZBL, Kr–C and Molière aren't calculations of this pair. They're the general screened Coulomb formulas that simulators of sputtering and implantation use, with the last two on Firsov's screening length, as in SDTrimSP's manual (Mutzke et al., report IPP 2019-02).", "numerical_checks": "A sample of 89 pairs was searched again, about twice as widely. Atoms with open d shells are the hardest to search, and there is one such atom in 39 of those pairs, and two in 14. Of the sample's 1845 distances, the second search was over 0.05 eV lower at 5 (at worst by 0.08 eV, for Mg–La at 2.2 Å, or 4% of its energy of 2.11 eV), and the first at 4 (at worst by 0.12 eV, for Br–Zr at 2 Å, or 7.1% of its energy of -1.67 eV). At 24 test geometries of 12 pairs, a much finer grid, exact integrals on the same density, and dropping fewer nearly dependent functions each moved r²SCAN's repulsion by at most 0.004 eV, and at most 0.7%.", "lab_check": "This sort of pair hasn't been checked against measurements, which we have only for pairs of noble gases. Pairs of noble gases missed our check against 26 curves of 14 pairs, which were fitted to the scattering of fast beams between 1954 and 1974, and mostly come from one review (Leonas, Sov. Phys. Usp. 15, 266 (1973)). At the middles of those curves, from 0.4 to 78 eV, r²SCAN's closest approach is off by a mean 5.4% (the mark was 5%, the signed mean is +3.7% and the worst 13%), CCSD(T)'s by 5.4% and the ZBL formula's by 9.7%. In its changes between pairs, of a mean 0.61 Å, r²SCAN is off by 21% (the mark was a third), with the right sign in 219 of the 222 over 0.1 Å.", "free_atoms_in_r²SCAN": {"Cl": {"spin": 1, "highest_filled_level_eV": -8.44}, "Sr": {"spin": 0, "highest_filled_level_eV": -3.58}}, "energies_eV": [{"distance_Å": 0.2, "r²SCAN": 11750.6, "LDA": 11729.0, "PBE0": 11746.9, "ωB97M-V": 11752.8, "Hartree–Fock": 11766.6, "MP2": 11762.3, "CCSD(T)": 11763.6, "ZBL": 11566.3, "Kr–C": 11482.3, "Molière": 11150.2}, {"distance_Å": 0.25, "r²SCAN": 7190.9, "LDA": 7174.3, "PBE0": 7188.2, "ωB97M-V": 7193.1, "Hartree–Fock": 7202.3, "ZBL": 7136.4, "Kr–C": 7154.4, "Molière": 7097.3}, {"distance_Å": 0.3, "r²SCAN": 4694.8, "LDA": 4680.8, "PBE0": 4692.7, "ωB97M-V": 4696.9, "Hartree–Fock": 4704.5, "ZBL": 4660.2, "Kr–C": 4717.2, "Molière": 4824.3}, {"distance_Å": 0.35, "r²SCAN": 3249.4, "LDA": 3236.9, "PBE0": 3247.6, "ωB97M-V": 3251.4, "Hartree–Fock": 3259.0, "MP2": 3255.2, "CCSD(T)": 3256.3, "ZBL": 3174.0, "Kr–C": 3237.3, "Molière": 3432.9}, {"distance_Å": 0.4, "r²SCAN": 2348.3, "LDA": 2336.9, "PBE0": 2347.2, "ωB97M-V": 2350.4, "Hartree–Fock": 2360.0, "MP2": 2355.9, "CCSD(T)": 2356.9, "ZBL": 2234.1, "Kr–C": 2290.2, "Molière": 2523.9}, {"distance_Å": 0.45, "r²SCAN": 1701.5, "LDA": 1692.3, "PBE0": 1700.6, "ωB97M-V": 1703.2, "Hartree–Fock": 1711.0, "MP2": 1706.6, "CCSD(T)": 1707.7, "ZBL": 1614.8, "Kr–C": 1660.0, "Molière": 1900.1}, {"distance_Å": 0.5, "r²SCAN": 1237.7, "LDA": 1230.3, "PBE0": 1237.1, "ωB97M-V": 1239.2, "Hartree–Fock": 1244.9, "MP2": 1240.9, "CCSD(T)": 1241.8, "ZBL": 1192.8, "Kr–C": 1227.6, "Molière": 1456.0}, {"distance_Å": 0.6, "r²SCAN": 707.3, "LDA": 701.9, "PBE0": 707.3, "ωB97M-V": 708.9, "Hartree–Fock": 713.8, "MP2": 709.7, "CCSD(T)": 710.6, "ZBL": 685.2, "Kr–C": 704.7, "Molière": 887.5}, {"distance_Å": 0.7, "r²SCAN": 442.8, "LDA": 438.6, "PBE0": 443.0, "ωB97M-V": 444.5, "Hartree–Fock": 449.4, "MP2": 445.1, "CCSD(T)": 446.1, "ZBL": 414.7, "Kr–C": 425.7, "Molière": 559.7}, {"distance_Å": 0.8, "r²SCAN": 291.4, "LDA": 287.7, "PBE0": 291.6, "ωB97M-V": 293.0, "Hartree–Fock": 298.0, "MP2": 293.6, "CCSD(T)": 294.5, "ZBL": 260.8, "Kr–C": 267.3, "Molière": 361.2}, {"distance_Å": 0.9, "r²SCAN": 194.6, "LDA": 191.2, "PBE0": 194.7, "ωB97M-V": 196.0, "Hartree–Fock": 201.1, "MP2": 196.6, "CCSD(T)": 197.5, "ZBL": 169.0, "Kr–C": 172.9, "Molière": 237.0}, {"distance_Å": 1.0, "r²SCAN": 129.1, "LDA": 126.3, "PBE0": 129.3, "ωB97M-V": 130.7, "Hartree–Fock": 134.6, "MP2": 131.0, "CCSD(T)": 131.7, "ZBL": 112.2, "Kr–C": 114.4, "Molière": 157.5}, {"distance_Å": 1.1, "r²SCAN": 85.94, "LDA": 83.69, "PBE0": 86.2, "ωB97M-V": 87.5, "Hartree–Fock": 91.01, "MP2": 87.6, "CCSD(T)": 88.3, "ZBL": 76.03, "Kr–C": 77.08, "Molière": 105.8}, {"distance_Å": 1.2, "r²SCAN": 58.52, "LDA": 56.28, "PBE0": 58.65, "ωB97M-V": 59.5, "Hartree–Fock": 63.01, "MP2": 59.81, "CCSD(T)": 60.19, "ZBL": 52.45, "Kr–C": 52.65, "Molière": 71.61}, {"distance_Å": 1.3, "r²SCAN": 40.22, "LDA": 38.15, "PBE0": 40.23, "ωB97M-V": 40.95, "Hartree–Fock": 44.17, "MP2": 40.92, "CCSD(T)": 41.43, "ZBL": 36.77, "Kr–C": 36.36, "Molière": 48.83}, {"distance_Å": 1.4, "r²SCAN": 27.53, "LDA": 25.8, "PBE0": 27.55, "ωB97M-V": 28.21, "Hartree–Fock": 31.13, "MP2": 28.23, "CCSD(T)": 28.73, "ZBL": 26.15, "Kr–C": 25.33, "Molière": 33.49}, {"distance_Å": 1.5, "r²SCAN": 18.05, "LDA": 16.66, "PBE0": 18.19, "ωB97M-V": 18.94, "Hartree–Fock": 21.42, "MP2": 18.82, "CCSD(T)": 19.32, "ZBL": 18.86, "Kr–C": 17.77, "Molière": 23.09}, {"distance_Å": 1.6, "r²SCAN": 11.22, "LDA": 10.05, "PBE0": 11.38, "ωB97M-V": 12.07, "Hartree–Fock": 14.2, "MP2": 11.94, "CCSD(T)": 12.4, "ZBL": 13.77, "Kr–C": 12.54, "Molière": 15.99}, {"distance_Å": 1.8, "r²SCAN": 2.712, "LDA": 1.885, "PBE0": 2.893, "ωB97M-V": 3.414, "Hartree–Fock": 4.94, "MP2": 3.327, "CCSD(T)": 3.696, "ZBL": 7.592, "Kr–C": 6.336, "Molière": 7.755}, {"distance_Å": 2.0, "r²SCAN": -1.647, "LDA": -2.196, "PBE0": -1.427, "ωB97M-V": -1.06, "Hartree–Fock": 0.038, "MP2": -1.129, "CCSD(T)": -0.817, "ZBL": 4.352, "Kr–C": 3.247, "Molière": 3.809}, {"distance_Å": 2.2, "r²SCAN": -3.699, "LDA": -4.042, "PBE0": -3.447, "ωB97M-V": -3.185, "Hartree–Fock": -2.373, "MP2": -3.253, "CCSD(T)": -2.975, "ZBL": 2.575, "Kr–C": 1.682, "Molière": 1.889}], "closest_approach": {"about": "The turning point of a head-on collision with that energy in the centre-of-mass frame, by interpolating each method's energies.", "values": [{"energy_eV": 1, "distance_Å": {"r²SCAN": 1.863, "LDA": 1.833, "PBE0": 1.871, "ωB97M-V": 1.89, "Hartree–Fock": 1.948, "MP2": 1.887, "CCSD(T)": 1.902, "ZBL": 2.586, "Kr–C": 2.36, "Molière": 2.384}, "formulas'_errors_in_%_of_r²SCAN's_distance": {"ZBL": 38.8, "Kr–C": 26.7, "Molière": 27.9}, "of_the_methods_but_Hartree–Fock": {"spread_in_%_of_r²SCAN's_distance": 3.7, "against_ZBL": "all stop the atoms closer together"}}, {"energy_eV": 3, "distance_Å": {"r²SCAN": 1.79, "LDA": 1.763, "PBE0": 1.796, "ωB97M-V": 1.814, "Hartree–Fock": 1.864, "MP2": 1.811, "CCSD(T)": 1.823, "ZBL": 2.141, "Kr–C": 2.024, "Molière": 2.068}, "formulas'_errors_in_%_of_r²SCAN's_distance": {"ZBL": 19.6, "Kr–C": 13.0, "Molière": 15.5}, "of_the_methods_but_Hartree–Fock": {"spread_in_%_of_r²SCAN's_distance": 3.4, "against_ZBL": "all stop the atoms closer together"}}, {"energy_eV": 10, "distance_Å": {"r²SCAN": 1.622, "LDA": 1.601, "PBE0": 1.625, "ωB97M-V": 1.637, "Hartree–Fock": 1.675, "MP2": 1.635, "CCSD(T)": 1.643, "ZBL": 1.706, "Kr–C": 1.666, "Molière": 1.729}, "formulas'_errors_in_%_of_r²SCAN's_distance": {"ZBL": 5.2, "Kr–C": 2.7, "Molière": 6.6}, "of_the_methods_but_Hartree–Fock": {"spread_in_%_of_r²SCAN's_distance": 2.6, "against_ZBL": "all stop the atoms closer together"}}, {"energy_eV": 30, "distance_Å": {"r²SCAN": 1.378, "LDA": 1.362, "PBE0": 1.378, "ωB97M-V": 1.384, "Hartree–Fock": 1.41, "MP2": 1.384, "CCSD(T)": 1.388, "ZBL": 1.359, "Kr–C": 1.353, "Molière": 1.429}, "formulas'_errors_in_%_of_r²SCAN's_distance": {"ZBL": -1.4, "Kr–C": -1.8, "Molière": 3.7}, "of_the_methods_but_Hartree–Fock": {"spread_in_%_of_r²SCAN's_distance": 1.9, "against_ZBL": "all stop the atoms farther apart"}}, {"energy_eV": 100, "distance_Å": {"r²SCAN": 1.062, "LDA": 1.056, "PBE0": 1.063, "ωB97M-V": 1.066, "Hartree–Fock": 1.075, "MP2": 1.067, "CCSD(T)": 1.069, "ZBL": 1.029, "Kr–C": 1.034, "Molière": 1.114}, "formulas'_errors_in_%_of_r²SCAN's_distance": {"ZBL": -3.1, "Kr–C": -2.7, "Molière": 4.9}, "of_the_methods_but_Hartree–Fock": {"spread_in_%_of_r²SCAN's_distance": 1.1, "against_ZBL": "all stop the atoms farther apart"}}, {"energy_eV": 300, "distance_Å": {"r²SCAN": 0.793, "LDA": 0.79, "PBE0": 0.793, "ωB97M-V": 0.794, "Hartree–Fock": 0.798, "MP2": 0.795, "CCSD(T)": 0.795, "ZBL": 0.769, "Kr–C": 0.775, "Molière": 0.844}, "formulas'_errors_in_%_of_r²SCAN's_distance": {"ZBL": -3.0, "Kr–C": -2.3, "Molière": 6.4}, "of_the_methods_but_Hartree–Fock": {"spread_in_%_of_r²SCAN's_distance": 0.7, "against_ZBL": "all stop the atoms farther apart"}}, {"energy_eV": 1000, "distance_Å": {"r²SCAN": 0.536, "LDA": 0.535, "PBE0": 0.536, "ωB97M-V": 0.536, "Hartree–Fock": 0.537, "MP2": 0.537, "CCSD(T)": 0.537, "ZBL": 0.531, "Kr–C": 0.536, "Molière": 0.575}, "formulas'_errors_in_%_of_r²SCAN's_distance": {"ZBL": -1.0, "Kr–C": -0.1, "Molière": 7.3}, "of_the_methods_but_Hartree–Fock": {"spread_in_%_of_r²SCAN's_distance": 0.3, "against_ZBL": "all stop the atoms farther apart"}}, {"energy_eV": 3000, "distance_Å": {"r²SCAN": 0.3619, "LDA": 0.3613, "PBE0": 0.3618, "ωB97M-V": 0.362, "Hartree–Fock": 0.3624, "MP2": 0.3623, "CCSD(T)": 0.3624, "ZBL": 0.3577, "Kr–C": 0.3607, "Molière": 0.3714}, "formulas'_errors_in_%_of_r²SCAN's_distance": {"ZBL": -1.1, "Kr–C": -0.3, "Molière": 2.6}, "of_the_methods_but_Hartree–Fock": {"spread_in_%_of_r²SCAN's_distance": 0.3, "against_ZBL": "all stop the atoms farther apart"}}]}, "momentum_transfer_cross_section": {"about": "The classical scattering integral of 1 − cos θ over the impact area, at that energy in the centre-of-mass frame, by our own quadrature. A calculated curve counts only where it's positive, so the pair's attraction is left out. The nuclear stopping is the energy that the moving atom loses to one at rest, integrated over the impact area, and so is that area times half its loss in a head-on collision. It's for the elements' mean masses, and leaves out electronic stopping.", "values": [{"energy_eV": 100, "area_Å²": {"r²SCAN": 4.25, "LDA": 4.18, "PBE0": 4.25, "ωB97M-V": 4.28, "Hartree–Fock": 4.39, "MP2": 4.28, "CCSD(T)": 4.3, "ZBL": 3.95, "Kr–C": 3.98, "Molière": 4.56}, "formulas'_errors_in_%_of_r²SCAN's_area": {"ZBL": -7.0, "Kr–C": -6.3, "Molière": 7.4}, "nuclear_stopping": {"Cl on Sr": {"energy_in_the_laboratory_eV": 140, "eV_Å²": {"r²SCAN": 245.0, "ZBL": 228.0}}, "Sr on Cl": {"energy_in_the_laboratory_eV": 347, "eV_Å²": {"r²SCAN": 605.0, "ZBL": 563.0}}}}, {"energy_eV": 300, "area_Å²": {"r²SCAN": 2.47, "LDA": 2.45, "PBE0": 2.47, "ωB97M-V": 2.48, "Hartree–Fock": 2.51, "MP2": 2.49, "CCSD(T)": 2.49, "ZBL": 2.28, "Kr–C": 2.31, "Molière": 2.73}, "formulas'_errors_in_%_of_r²SCAN's_area": {"ZBL": -7.8, "Kr–C": -6.4, "Molière": 10.5}, "nuclear_stopping": {"Cl on Sr": {"energy_in_the_laboratory_eV": 421, "eV_Å²": {"r²SCAN": 427.0, "ZBL": 394.0}}, "Sr on Cl": {"energy_in_the_laboratory_eV": 1041, "eV_Å²": {"r²SCAN": 1060.0, "ZBL": 974.0}}}}, {"energy_eV": 1000, "area_Å²": {"r²SCAN": 1.18, "LDA": 1.17, "PBE0": 1.18, "ωB97M-V": 1.18, "Hartree–Fock": 1.18, "MP2": 1.18, "CCSD(T)": 1.18, "ZBL": 1.14, "Kr–C": 1.16, "Molière": 1.36}, "formulas'_errors_in_%_of_r²SCAN's_area": {"ZBL": -3.4, "Kr–C": -1.6, "Molière": 15.7}, "nuclear_stopping": {"Cl on Sr": {"energy_in_the_laboratory_eV": 1405, "eV_Å²": {"r²SCAN": 677.0, "ZBL": 654.0}}, "Sr on Cl": {"energy_in_the_laboratory_eV": 3472, "eV_Å²": {"r²SCAN": 1670.0, "ZBL": 1620.0}}}}, {"energy_eV": 3000, "area_Å²": {"r²SCAN": 0.561, "LDA": 0.559, "PBE0": 0.561, "ωB97M-V": 0.561, "Hartree–Fock": 0.563, "MP2": 0.562, "CCSD(T)": 0.562, "ZBL": 0.543, "Kr–C": 0.553, "Molière": 0.615}, "formulas'_errors_in_%_of_r²SCAN's_area": {"ZBL": -3.2, "Kr–C": -1.3, "Molière": 9.6}, "nuclear_stopping": {"Cl on Sr": {"energy_in_the_laboratory_eV": 4214, "eV_Å²": {"r²SCAN": 969.0, "ZBL": 938.0}}, "Sr on Cl": {"energy_in_the_laboratory_eV": 10415, "eV_Å²": {"r²SCAN": 2400.0, "ZBL": 2320.0}}}}]}, "electronic_states": {"about": "In r²SCAN. The screening is the energy as a share of the bare nuclei's repulsion. The spin is the excess of electrons with one spin over those with the other, or 2S. Where S² is well over S(S + 1), the determinant mixes several spin states, and its spin needn't be the true ground state's. Other methods' spins are given where their lowest configuration's differs. A dipole is positive if the second atom's end is. The next configuration's energy is over the lowest's, and is given only where one that was run lies within 1 eV. It has to differ in its numbers of σ, π, δ or φ electrons, or of doubly filled orbitals.", "values": [{"distance_Å": 0.2, "screening": 0.253, "electrons": "23 σ, 24 π, 8 δ", "spin": 1, "S²": 0.75, "highest_filled_level_eV": -2.83, "dipole_D": 0.91, "starts_tried": 5}, {"distance_Å": 0.25, "screening": 0.193, "electrons": "23 σ, 24 π, 8 δ", "spin": 1, "S²": 0.75, "highest_filled_level_eV": -2.88, "dipole_D": 0.38, "starts_tried": 6}, {"distance_Å": 0.3, "screening": 0.151, "electrons": "23 σ, 24 π, 8 δ", "spin": 1, "S²": 0.75, "highest_filled_level_eV": -2.72, "dipole_D": -0.31, "next_configuration_eV": 0.94, "starts_tried": 6}, {"distance_Å": 0.35, "screening": 0.122, "electrons": "23 σ, 24 π, 8 δ", "spin": 1, "S²": 0.75, "highest_filled_level_eV": -2.6, "dipole_D": -1.16, "next_configuration_eV": 0.85, "starts_tried": 7}, {"distance_Å": 0.4, "screening": 0.101, "electrons": "23 σ, 24 π, 8 δ", "spin": 1, "S²": 0.75, "highest_filled_level_eV": -2.56, "dipole_D": -1.76, "next_configuration_eV": 0.83, "starts_tried": 7}, {"distance_Å": 0.45, "screening": 0.0823, "electrons": "23 σ, 24 π, 8 δ", "spin": 1, "S²": 0.75, "highest_filled_level_eV": -4.68, "dipole_D": -0.2, "next_configuration_eV": 0.62, "starts_tried": 9}, {"distance_Å": 0.5, "screening": 0.0665, "electrons": "24 σ, 23 π, 8 δ", "spin": 1, "S²": 0.75, "highest_filled_level_eV": -4.36, "dipole_D": 1.66, "starts_tried": 9}, {"distance_Å": 0.6, "screening": 0.0456, "electrons": "24 σ, 23 π, 8 δ", "spin": 1, "S²": 0.75, "highest_filled_level_eV": -4.28, "dipole_D": 2.31, "starts_tried": 9}, {"distance_Å": 0.7, "screening": 0.0333, "electrons": "24 σ, 24 π, 7 δ", "spin": 1, "S²": 0.75, "highest_filled_level_eV": -4.96, "dipole_D": 2.05, "next_configuration_eV": 0.57, "starts_tried": 7}, {"distance_Å": 0.8, "screening": 0.0251, "electrons": "24 σ, 24 π, 7 δ", "spin": 1, "S²": 0.75, "highest_filled_level_eV": -3.47, "dipole_D": 1.59, "starts_tried": 15}, {"distance_Å": 0.9, "screening": 0.0188, "electrons": "24 σ, 24 π, 7 δ", "spin": 1, "S²": 0.75, "highest_filled_level_eV": -2.21, "dipole_D": 1.27, "next_configuration_eV": 0.64, "starts_tried": 17}, {"distance_Å": 1.0, "screening": 0.0139, "electrons": "25 σ, 24 π, 6 δ", "spin": 3, "S²": 3.75, "highest_filled_level_eV": -3.09, "dipole_D": 0.66, "next_configuration_eV": 0.91, "starts_tried": 17}, {"distance_Å": 1.1, "screening": 0.0102, "electrons": "25 σ, 24 π, 6 δ", "spin": 3, "S²": 3.75, "highest_filled_level_eV": -2.47, "dipole_D": 0.98, "next_configuration_eV": 0.57, "starts_tried": 18}, {"distance_Å": 1.2, "screening": 0.00755, "electrons": "26 σ, 24 π, 5 δ", "spin": 1, "S²": 0.78, "highest_filled_level_eV": -2.62, "dipole_D": 0.79, "spin_in_other_methods": {"Hartree–Fock": 3}, "next_configuration_eV": 0.19, "starts_tried": 18}, {"distance_Å": 1.3, "screening": 0.00562, "electrons": "27 σ, 24 π, 4 δ", "spin": 1, "S²": 0.76, "highest_filled_level_eV": -3.12, "dipole_D": -0.97, "next_configuration_eV": 0.28, "starts_tried": 17}, {"distance_Å": 1.4, "screening": 0.00414, "electrons": "27 σ, 24 π, 4 δ", "spin": 1, "S²": 0.76, "highest_filled_level_eV": -2.93, "dipole_D": 0.01, "starts_tried": 15}, {"distance_Å": 1.5, "screening": 0.00291, "electrons": "27 σ, 24 π, 4 δ", "spin": 1, "S²": 0.75, "highest_filled_level_eV": -3.02, "dipole_D": 0.38, "starts_tried": 13}, {"distance_Å": 1.6, "screening": 0.00193, "electrons": "27 σ, 24 π, 4 δ", "spin": 1, "S²": 0.75, "highest_filled_level_eV": -2.93, "dipole_D": 1.01, "starts_tried": 8}, {"distance_Å": 1.8, "screening": 0.000525, "electrons": "27 σ, 24 π, 4 δ", "spin": 1, "S²": 0.75, "highest_filled_level_eV": -2.96, "dipole_D": 1.67, "starts_tried": 8}, {"distance_Å": 2.0, "screening": -0.000354, "electrons": "27 σ, 24 π, 4 δ", "spin": 1, "S²": 0.75, "highest_filled_level_eV": -3.11, "dipole_D": 2.15, "starts_tried": 8}, {"distance_Å": 2.2, "screening": -0.000875, "electrons": "27 σ, 24 π, 4 δ", "spin": 1, "S²": 0.75, "highest_filled_level_eV": -3.3, "dipole_D": 2.83, "starts_tried": 8}]}, "convergence_with_the_basis": [{"distance_Å": 0.35, "r²SCAN_eV": {"double_zeta": 3276.4, "triple_zeta": 3249.4, "quadruple_zeta": 3247.3}, "triple_over_quadruple_in_%": 0.1}, {"distance_Å": 0.8, "r²SCAN_eV": {"double_zeta": 294.1, "triple_zeta": 291.4, "quadruple_zeta": 290.8}, "triple_over_quadruple_in_%": 0.2}, {"distance_Å": 1.4, "r²SCAN_eV": {"double_zeta": 27.94, "triple_zeta": 27.53, "quadruple_zeta": 27.46}, "triple_over_quadruple_in_%": 0.2}, {"distance_Å": 1.8, "r²SCAN_eV": {"double_zeta": 2.752, "triple_zeta": 2.712, "quadruple_zeta": 2.682}, "triple_over_quadruple_in_%": 1.1}], "against_VASP": {"about": "How close VASP's PAW files can come. These are other runs than those above: r²SCAN without spin and with Fermi smearing of 0.3 eV, for the pair and its atoms, so that both codes treat spin and occupations alike. The values are free energies. VASP had its PBE-made files, a cubic box of 11 Å and the stated cutoff. Its error is against PySCF with all electrons, and includes those of its frozen cores, its overlapping spheres, its cutoff and its box, and that of PySCF's basis. The box's reached 3.5% in tests with Cs, at 3 eV. VASP's error is given as a percentage only where the all-electron repulsion is over 3 eV. A null is a run that didn't converge or finish, as VASP's may not where its spheres overlap far.", "values": [{"distance_Å": 0.9, "all_electrons_eV": 194.7, "VASP_eV": {"Cl and Sr_sv at 400 eV": 166.6, "Cl_h and Sr_sv_GW at 900 eV": 189.8}, "error_in_%": {"Cl and Sr_sv at 400 eV": -14.4, "Cl_h and Sr_sv_GW at 900 eV": -2.5}}, {"distance_Å": 1.0, "all_electrons_eV": 129.7, "VASP_eV": {"Cl and Sr_sv at 400 eV": 115.9, "Cl_h and Sr_sv_GW at 900 eV": 127.4}, "error_in_%": {"Cl and Sr_sv at 400 eV": -10.6, "Cl_h and Sr_sv_GW at 900 eV": -1.7}}, {"distance_Å": 1.1, "all_electrons_eV": 86.41, "VASP_eV": {"Cl and Sr_sv at 400 eV": 81.1, "Cl_h and Sr_sv_GW at 900 eV": 85.67}, "error_in_%": {"Cl and Sr_sv at 400 eV": -6.1, "Cl_h and Sr_sv_GW at 900 eV": -0.9}}, {"distance_Å": 1.2, "all_electrons_eV": 58.45, "VASP_eV": {"Cl and Sr_sv at 400 eV": 57.17, "Cl_h and Sr_sv_GW at 900 eV": 58.46}, "error_in_%": {"Cl and Sr_sv at 400 eV": -2.2, "Cl_h and Sr_sv_GW at 900 eV": 0.0}}, {"distance_Å": 1.3, "all_electrons_eV": 40.29, "VASP_eV": {"Cl and Sr_sv at 400 eV": 40.53, "Cl_h and Sr_sv_GW at 900 eV": 40.6}, "error_in_%": {"Cl and Sr_sv at 400 eV": 0.6, "Cl_h and Sr_sv_GW at 900 eV": 0.8}}, {"distance_Å": 1.4, "all_electrons_eV": 27.51, "VASP_eV": {"Cl and Sr_sv at 400 eV": 28.29, "Cl_h and Sr_sv_GW at 900 eV": 27.86}, "error_in_%": {"Cl and Sr_sv at 400 eV": 2.8, "Cl_h and Sr_sv_GW at 900 eV": 1.3}}, {"distance_Å": 1.5, "all_electrons_eV": 18.15, "VASP_eV": {"Cl and Sr_sv at 400 eV": 18.93, "Cl_h and Sr_sv_GW at 900 eV": 18.34}, "error_in_%": {"Cl and Sr_sv at 400 eV": 4.3, "Cl_h and Sr_sv_GW at 900 eV": 1.1}}, {"distance_Å": 1.6, "all_electrons_eV": 11.33, "VASP_eV": {"Cl and Sr_sv at 400 eV": 11.91, "Cl_h and Sr_sv_GW at 900 eV": 11.38}, "error_in_%": {"Cl and Sr_sv at 400 eV": 5.2, "Cl_h and Sr_sv_GW at 900 eV": 0.5}}, {"distance_Å": 1.8, "all_electrons_eV": 2.818, "VASP_eV": {"Cl and Sr_sv at 400 eV": 3.071, "Cl_h and Sr_sv_GW at 900 eV": 2.786}}, {"distance_Å": 2.0, "all_electrons_eV": -1.533, "VASP_eV": {"Cl and Sr_sv at 400 eV": -1.429, "Cl_h and Sr_sv_GW at 900 eV": -1.553}}, {"distance_Å": 2.2, "all_electrons_eV": -3.574, "VASP_eV": {"Cl and Sr_sv at 400 eV": -3.53, "Cl_h and Sr_sv_GW at 900 eV": -3.581}}]}, "run_times": ["a free atom's levels in PySCF, in r²SCAN and then Hartree–Fock, to choose its frozen core, 2 runs (1 atoms): 2 to 3 s each on 16 vCPUs (AMD EPYC).", "all-electron runs of a free atom in PySCF: a search of its configurations in r²SCAN, and then LDA, PBE0, ωB97M-V, Hartree–Fock, MP2 and CCSD(T), 2 runs (1 atoms): 6 to 34 s each on 16 vCPUs (AMD EPYC).", "all-electron runs of the pair at each distance in PySCF: a search of its configurations in r²SCAN, and then LDA, PBE0, ωB97M-V, Hartree–Fock, MP2 and CCSD(T) (2 atoms): 1,641 s on 32 vCPUs (Intel Xeon).", "a search of the pair's configurations, in all-electron Hartree–Fock in PySCF (2 atoms): 682 s on 16 vCPUs (AMD EPYC).", "all-electron r²SCAN single points without spin in PySCF, of the pair and its atoms (2 atoms): 60 s on 16 vCPUs (AMD EPYC)."]}